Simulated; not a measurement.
{"series": "Responses to fields and strains: Hf0.5Zr0.5O2 with 2n Lu on cation sites and n anion vacancies, in a cell of 32 formula units, stress-free", "what_changes": "the number n", "about": "These values are gathered from the members' own records, and the series may have further members that aren't given here. A pair of members is compared in the methods that have both. The methods disagree on it if two put it in opposite orders, each by more than any stated margin, and it's otherwise too close to tell if one is within that margin. Signs are counted likewise. A percentage is null where the mean size is within the margin. Agreement between methods doesn't show that they're right.", "quantities": [{"quantity": "the polar phase's mean static permittivity", "methods_and_checks": ["DFT, for one domain at 0 K, from structures that the learned potential PET-MAD proposed. Each functional has its own relaxations. Against measurements, the static permittivity of stress-free cells in r²SCAN+rVV10 had errors of −31 to +145% (8 values) in HfO2 and its alloys and −11 to +27% (6 values) in ZrO2 and its alloys."], "members": [{"member": "n = 0 (Hf16Zr16O64)", "r²SCAN+rVV10": 22.9, "r²SCAN": 23.6, "PBEsol": 24.2, "LDA": 22.7, "HSE06": 22.7}, {"member": "n = 1 (Hf15Zr15Lu2O63)", "r²SCAN+rVV10": 22.6, "r²SCAN": 23.3, "PBEsol": 23.9, "LDA": 22.5, "HSE06": 22.4}, {"member": "n = 2 (Hf14Zr14Lu4O62)", "r²SCAN+rVV10": 24.1, "r²SCAN": 24.7, "PBEsol": 25.8, "LDA": 24.9, "HSE06": 24.0}, {"member": "n = 3 (Hf13Zr13Lu6O61)", "note": "In every method the polar cell lies 32 to 34% of the way from the pure phase to the tetragonal phase, so its piezoelectric constants can be far from an undistorted one's.", "r²SCAN+rVV10": 23.8, "r²SCAN": 24.3, "PBEsol": 25.4, "LDA": 25.4, "HSE06": 23.5}], "agreement": {"margin": 0.2, "all methods": {"on_each_member's_sign": {"agree": 4, "disagree": 0}, "on_each_pair's_order": {"agree": 4, "disagree": 1, "too_close_to_tell": 1}}, "r²SCAN against r²SCAN+rVV10": {"on_each_member's_sign": {"agree": 4, "disagree": 0}, "on_each_pair's_order": {"agree": 6, "disagree": 0}, "mean_difference": 0.625, "mean_absolute_difference_as_percent_of_the_mean_size": 2.7, "mean_absolute_difference_in_changes_between_members_as_percent_of_their_mean_size": 13.0}, "PBEsol against r²SCAN+rVV10": {"on_each_member's_sign": {"agree": 4, "disagree": 0}, "on_each_pair's_order": {"agree": 6, "disagree": 0}, "mean_difference": 1.47, "mean_absolute_difference_as_percent_of_the_mean_size": 6.3, "mean_absolute_difference_in_changes_between_members_as_percent_of_their_mean_size": 27.8}, "LDA against r²SCAN+rVV10": {"on_each_member's_sign": {"agree": 4, "disagree": 0}, "on_each_pair's_order": {"agree": 4, "disagree": 1, "too_close_to_tell": 1}, "mean_difference": 0.525, "mean_absolute_difference_as_percent_of_the_mean_size": 2.9, "mean_absolute_difference_in_changes_between_members_as_percent_of_their_mean_size": 116.7}, "HSE06 against r²SCAN+rVV10": {"on_each_member's_sign": {"agree": 4, "disagree": 0}, "on_each_pair's_order": {"agree": 6, "disagree": 0}, "mean_difference": -0.2, "mean_absolute_difference_as_percent_of_the_mean_size": 0.9, "mean_absolute_difference_in_changes_between_members_as_percent_of_their_mean_size": 11.1}}}, {"quantity": "the polar phase's e33, in C/m²", "methods_and_checks": ["DFT, for one domain at 0 K, from structures that the learned potential PET-MAD proposed. Each functional has its own relaxations. Signs are for an axis along the polarisation, as counted from the fluorite structure. This quantity wasn't checked against measurements in HfO2 or ZrO2."], "members": [{"member": "n = 0 (Hf16Zr16O64)", "r²SCAN+rVV10": -1.52, "r²SCAN": -1.37, "PBEsol": -1.44, "LDA": -1.61, "HSE06": -1.35}, {"member": "n = 1 (Hf15Zr15Lu2O63)", "r²SCAN+rVV10": -1.35, "PBEsol": -1.26, "LDA": -1.44, "HSE06": -1.15}, {"member": "n = 2 (Hf14Zr14Lu4O62)", "r²SCAN": -0.47, "PBEsol": -0.55, "LDA": -0.71, "HSE06": -0.38}, {"member": "n = 3 (Hf13Zr13Lu6O61)", "note": "In every method the polar cell lies 32 to 34% of the way from the pure phase to the tetragonal phase, so its piezoelectric constants can be far from an undistorted one's.", "r²SCAN": -0.33, "PBEsol": -0.41, "LDA": -0.46, "HSE06": -0.26}]}, {"quantity": "the polar phase's d33 with its plane clamped, in pm/V", "methods_and_checks": ["DFT, for one domain at 0 K, from structures that the learned potential PET-MAD proposed. Each functional has its own relaxations. Signs are for an axis along the polarisation, as counted from the fluorite structure. This quantity wasn't checked against measurements in HfO2 or ZrO2."], "members": [{"member": "n = 0 (Hf16Zr16O64)", "r²SCAN+rVV10": -3.88, "r²SCAN": -3.48, "PBEsol": -3.82, "LDA": -4.16, "HSE06": -3.32}, {"member": "n = 1 (Hf15Zr15Lu2O63)", "r²SCAN+rVV10": -3.51, "r²SCAN": -3.06, "PBEsol": -3.42, "LDA": -3.76, "HSE06": -2.9}, {"member": "n = 2 (Hf14Zr14Lu4O62)", "r²SCAN": -1.07, "PBEsol": -1.33, "LDA": -1.63, "HSE06": -0.77}, {"member": "n = 3 (Hf13Zr13Lu6O61)", "note": "In every method the polar cell lies 32 to 34% of the way from the pure phase to the tetragonal phase, so its piezoelectric constants can be far from an undistorted one's.", "r²SCAN": -0.87, "PBEsol": -1.11, "LDA": -1.19, "HSE06": -0.68}]}, {"quantity": "the tetragonal phase's mean static permittivity", "methods_and_checks": ["DFT, for one domain at 0 K, from structures that the learned potential PET-MAD proposed. Each functional has its own relaxations. Against measurements, the static permittivity of stress-free cells in r²SCAN+rVV10 had errors of −31 to +145% (8 values) in HfO2 and its alloys and −11 to +27% (6 values) in ZrO2 and its alloys."], "members": [{"member": "n = 0 (Hf16Zr16O64)", "r²SCAN+rVV10": 60.2, "r²SCAN": 77.3, "PBEsol": 63.4, "LDA": 46.2, "HSE06": 62.9}, {"member": "n = 1 (Hf15Zr15Lu2O63)", "r²SCAN+rVV10": 46.7, "r²SCAN": 59.0, "PBEsol": 49.8, "LDA": 39.0, "HSE06": 50.1}, {"member": "n = 2 (Hf14Zr14Lu4O62)", "note": "In PBEsol the tetragonal cell has distorted with the cell's own period, and only 76% of the Hf and Zr that could have eight bonds keep them. That can halve its permittivity.", "r²SCAN+rVV10": 30.8, "r²SCAN": 32.6, "PBEsol": 33.1, "LDA": 30.6, "HSE06": 31.1}, {"member": "n = 3 (Hf13Zr13Lu6O61)", "note": "In r²SCAN+rVV10 it's nearer to the cubic phase than to the tetragonal one. In r²SCAN, PBEsol and HSE06 the tetragonal cell has distorted with the cell's own period, and only 43 to 74% of the Hf and Zr that could have eight bonds keep them. That can halve its permittivity.", "r²SCAN+rVV10": 31.1, "r²SCAN": 31.0, "PBEsol": 33.6, "LDA": 30.1, "HSE06": 28.7}], "agreement": {"margin": 0.5, "all methods": {"on_each_member's_sign": {"agree": 4, "disagree": 0}, "on_each_pair's_order": {"agree": 5, "disagree": 0, "too_close_to_tell": 1}}, "r²SCAN against r²SCAN+rVV10": {"on_each_member's_sign": {"agree": 4, "disagree": 0}, "on_each_pair's_order": {"agree": 5, "disagree": 0, "too_close_to_tell": 1}, "mean_difference": 7.77, "mean_absolute_difference_as_percent_of_the_mean_size": 18.5, "mean_absolute_difference_in_changes_between_members_as_percent_of_their_mean_size": 59.8}, "PBEsol against r²SCAN+rVV10": {"on_each_member's_sign": {"agree": 4, "disagree": 0}, "on_each_pair's_order": {"agree": 5, "disagree": 0, "too_close_to_tell": 1}, "mean_difference": 2.77, "mean_absolute_difference_as_percent_of_the_mean_size": 6.6, "mean_absolute_difference_in_changes_between_members_as_percent_of_their_mean_size": 3.2}, "LDA against r²SCAN+rVV10": {"on_each_member's_sign": {"agree": 4, "disagree": 0}, "on_each_pair's_order": {"agree": 5, "disagree": 0, "too_close_to_tell": 1}, "mean_difference": -5.73, "mean_absolute_difference_as_percent_of_the_mean_size": 13.6, "mean_absolute_difference_in_changes_between_members_as_percent_of_their_mean_size": 46.3}, "HSE06 against r²SCAN+rVV10": {"on_each_member's_sign": {"agree": 4, "disagree": 0}, "on_each_pair's_order": {"agree": 5, "disagree": 0, "too_close_to_tell": 1}, "mean_difference": 1.0, "mean_absolute_difference_as_percent_of_the_mean_size": 5.2, "mean_absolute_difference_in_changes_between_members_as_percent_of_their_mean_size": 19.1}}}, {"quantity": "the monoclinic phase's mean static permittivity", "methods_and_checks": ["DFT, for one domain at 0 K, from structures that the learned potential PET-MAD proposed. Each functional has its own relaxations. Against measurements, the static permittivity of stress-free cells in r²SCAN+rVV10 had errors of −31 to +145% (8 values) in HfO2 and its alloys and −11 to +27% (6 values) in ZrO2 and its alloys."], "members": [{"member": "n = 0 (Hf16Zr16O64)", "r²SCAN+rVV10": 18.5, "r²SCAN": 18.8, "PBEsol": 19.4, "LDA": 18.5, "HSE06": 18.1}, {"member": "n = 1 (Hf15Zr15Lu2O63)", "r²SCAN+rVV10": 18.2, "r²SCAN": 18.6, "PBEsol": 19.1, "LDA": 18.1, "HSE06": 17.9}, {"member": "n = 2 (Hf14Zr14Lu4O62)", "r²SCAN+rVV10": 17.4, "r²SCAN": 17.9, "PBEsol": 18.4, "LDA": 17.4, "HSE06": 17.3}, {"member": "n = 3 (Hf13Zr13Lu6O61)", "note": "In r²SCAN+rVV10 and HSE06 the monoclinic cell lies 25% of the way from the pure phase to the tetragonal phase, so its permittivity can be far from an undistorted one's.", "r²SCAN+rVV10": 17.8, "r²SCAN": 18.1, "PBEsol": 18.7, "LDA": 17.8, "HSE06": 17.5}], "agreement": {"margin": 0.2, "all methods": {"on_each_member's_sign": {"agree": 4, "disagree": 0}, "on_each_pair's_order": {"agree": 4, "disagree": 0, "too_close_to_tell": 2}}, "r²SCAN against r²SCAN+rVV10": {"on_each_member's_sign": {"agree": 4, "disagree": 0}, "on_each_pair's_order": {"agree": 4, "disagree": 0, "too_close_to_tell": 2}, "mean_difference": 0.375, "mean_absolute_difference_as_percent_of_the_mean_size": 2.1, "mean_absolute_difference_in_changes_between_members_as_percent_of_their_mean_size": 18.9}, "PBEsol against r²SCAN+rVV10": {"on_each_member's_sign": {"agree": 4, "disagree": 0}, "on_each_pair's_order": {"agree": 6, "disagree": 0}, "mean_difference": 0.925, "mean_absolute_difference_as_percent_of_the_mean_size": 5.1, "mean_absolute_difference_in_changes_between_members_as_percent_of_their_mean_size": 8.1}, "LDA against r²SCAN+rVV10": {"on_each_member's_sign": {"agree": 4, "disagree": 0}, "on_each_pair's_order": {"agree": 6, "disagree": 0}, "mean_difference": -0.025, "mean_absolute_difference_as_percent_of_the_mean_size": 0.1, "mean_absolute_difference_in_changes_between_members_as_percent_of_their_mean_size": 8.1}, "HSE06 against r²SCAN+rVV10": {"on_each_member's_sign": {"agree": 4, "disagree": 0}, "on_each_pair's_order": {"agree": 4, "disagree": 0, "too_close_to_tell": 2}, "mean_difference": -0.275, "mean_absolute_difference_as_percent_of_the_mean_size": 1.5, "mean_absolute_difference_in_changes_between_members_as_percent_of_their_mean_size": 24.3}}}]}